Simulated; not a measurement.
{"step": "CH2NC* → CH2* + CN*", "face": "CoAl(110)", "about": "Part of a network of reactions for the thermal atomic layer deposition of CoAl on itself. The slab was cut from the crystal at rev-vdW-DF2's lattice (a = 2.839 Å), and is 6.2 Å thick, with its lowest 50% of atoms held and Al and Co outermost. It's the face that NiAl and RhAl have lowest in rev-vdW-DF2, and its surface energy is 5% above that of CoAl's own lowest, (210), at the middle of the film's range of chemical potentials. In rev-vdW-DF2's tests of this slab with Cl, CO and an adatom, a finer k-mesh than the energies' moved an energy of adsorption by up to 0.02 eV (0.8%), a wider cell (where the site was the same) by 0.006 eV (0.3%), and more held layers by 0.04 eV (1.9%), where the percentages are of those energies' mean size. The clean slab has no moment in rev-vdW-DF2, but r²SCAN+rVV10 has a magnetic state that is 41 meV an atom lower, which isn't used.", "method": "Plane-wave PAW DFT in our DFT code. rev-vdW-DF2 made the structures and vibrations, from starts that learned potentials proposed, and r²SCAN+rVV10, optB88-vdW and RPBE are single points on those structures. optB88-vdW is close kin to rev-vdW-DF2, so their agreement shows little, and RPBE has no dispersion, so it binds large fragments too weakly. A star marks what is adsorbed. Each fragment is alone in its cell on a clean face, where a film that grows is crowded and rough. Energies are electronic, with no zero-point energy unless they say so. The slab is Al32Co32, with its lowest 32 atoms held, in a cell of 0.91 nm² by 22.5 Å, with a dipole correction. Its k-mesh is 2×2 shifted for structures and 3×3 shifted for energies, which are extrapolated from a Gaussian smearing of 0.2 eV. Each energy had a search for lower electronic states. rev-vdW-DF2's also tested for a magnet, and the other methods have spin only where it found one. Wavenumbers are with the slab held still, so by the reduced mass the stretch of a bond to one of its atoms is too low, by up to about half where that atom is much the lighter. Reactants and products are each at their lowest found, and apart, from runs that aren't among those timed here. Atoms count as bonded within 1.22 times the sum of their covalent radii plus 0.1 Å, and hollows of different stacking aren't told apart.", "search": "The learned potential PET-MAD began 18 scans and 40 guesses with the bonds half made, and refined the lowest, which it also tried at 24 other places. Another learned potential climbed from 32 copies of the lowest tops. A second search began from a low pose of CH2NC* that DFT had relaxed. DFT tried 3 of the lowest paths, and a lower one may exist. Moves between sites and conformers are taken to be faster than the step. One calculator jumped between all these structures, which is the likely cause of any warning on its trajectory's energy.", "known_errors": ["Against 15 barriers of small molecules on Ru, Rh, Ir and NiAl, derived from measurements (three are those of functionals that match molecular beams, one of them RPBE), the mean absolute error was 0.41 eV (46% of the mean size) in rev-vdW-DF2, 0.50 (55%) in r²SCAN+rVV10, 0.35 (39%) in optB88-vdW and 0.16 (18%) in RPBE. On average rev-vdW-DF2 put the 7 from the gas 0.56 eV (77%) too low, the 5 splittings on the surface 0.29 eV (31%) too low and the 3 recombinations 0.28 eV (22%) too high. In rev-vdW-DF2, 29 differences between them of over 0.2 eV (0.87 on average) were 58% off, and 86% had the right sign. So rev-vdW-DF2 missed our pass mark (0.2 eV and 25%, with differences under 50% off and 85% right in sign). RPBE met it. Trends between faces are barely tested. No measured case had a halogen, a precursor or a large ligand, or was on Mo or a silicide.", "A random 162 steps were searched again on PET-MAD alone, about three times as hard and from another seed. In rev-vdW-DF2 its top was over 0.1 eV lower (about 14% of a typical barrier) in 24, and that much higher in 11. Only 10 of the lower ones were converged saddles that lead to the products, and those were at most 0.5 eV lower.", "As a test of the program alone, VASP made r²SCAN+rVV10 single points on the same structures for 1099 steps of smaller fragments without spin. Its barriers differed from our DFT code's by a mean 0.004 eV (0.6% of their mean size), and by at most 0.03."], "outcome": "The top is a saddle that was converged on DFT's forces, with a negative curvature along its mode. DFT relaxations from its two sides gave the structures before and after it. Those could stop at 0.05 eV/Å, so either may be a shelf and no true minimum.", "top_above_the_reactants_eV": {"rev-vdW-DF2": 0.68, "r²SCAN+rVV10": 0.57, "optB88-vdW": 0.73, "RPBE": 0.87, "range": "0.30 eV, 42% of their mean size (0.16 eV without RPBE)"}, "reaction_energy_eV": {"rev-vdW-DF2": -0.41, "r²SCAN+rVV10": -0.77, "optB88-vdW": -0.32, "RPBE": -0.07, "range": "0.70 eV, 178% of their mean size (0.45 eV without RPBE)", "signs": "agree"}, "rates": {"about": "By transition-state theory, at kT/h over the highest in free energy of the top and the two sides, with no tunnelling, diffusion or count of equivalent paths. Where two fragments meet, a constant is per site, and is to be multiplied by both coverages. The adsorbate's atoms vibrate harmonically on a rigid slab, with imaginary modes and those under 50 cm⁻¹ raised to that, which understates the entropy of what is loosely bound.", "°C": [200, 300, 400], "forward": {"rev-vdW-DF2_zero_point_change_to_the_top_eV": -0.07, "rev-vdW-DF2_prefactor_over_the_top_at_300_°C_per_s": "1.5e+12", "log10_rate_constant_per_s": {"rev-vdW-DF2": [5.7, 6.9, 7.7], "r²SCAN+rVV10": [6.8, 7.8, 8.5], "optB88-vdW": [5.2, 6.4, 7.3], "RPBE": [3.6, 5.1, 6.2], "range": [3.2, 2.7, 2.3], "range_without_RPBE": [1.6, 1.4, 1.2]}}, "backward": {"rev-vdW-DF2_zero_point_change_to_the_top_eV": 0.06, "rev-vdW-DF2_prefactor_over_the_top_at_300_°C_per_s": "4.0e+12", "log10_rate_constant_per_s": {"rev-vdW-DF2": [0.4, 2.5, 4.0], "r²SCAN+rVV10": [-2.4, 0.2, 2.1], "optB88-vdW": [0.7, 2.8, 4.3], "RPBE": [1.9, 3.7, 5.1], "range": [4.3, 3.5, 3.0], "range_without_RPBE": [3.1, 2.6, 2.2]}}}, "in_rev-vdW-DF2": {"apart": {"CH2NC*": "C to 2 Al and 2 Co", "CH2*": "C to 2 Al and 2 Co; H to 1 Co", "CN*": "C to 1 Al and 2 Co; N to 1 Al and 1 Co"}, "along_the_path": {"before": {"eV_against_the_top_on_the_structures_mesh": -0.4, "parting_N2–C3_Å": 1.41, "bonded": "C to 2 Al and 2 Co; N to 1 Co; C to 1 Co"}, "top": {"eV_against_the_top_on_the_structures_mesh": 0.0, "parting_N2–C3_Å": 1.79, "bonded": "C to 2 Al and 2 Co; N to 1 Co; C to 1 Al and 2 Co"}, "after": {"eV_against_the_top_on_the_structures_mesh": -0.93, "parting_N2–C3_Å": 2.92, "bonded": "C to 1 Al and 2 Co (×2); N to 1 Al and 1 Co; H to 1 Al"}}, "at_the_top": {"bonds_to_the_slab_Å": {"C1–Co(s)": [1.82, 2.04], "C1–Al(s)": [2.45, 2.53], "N2–Co(s)": [2.22], "C3–Co(s)": [2.01, 2.32], "C3–Al(s)": [2.28]}, "own_bonds_Å": {"C1–N2": 1.24, "N2–C3": 1.79, "C3–H4": 1.11, "C3–H5": 1.1}, "bader_charge_e": -1.24, "bader_charges_e": {"C1": 0.12, "N2": -1.05, "C3": -0.42, "H4": 0.04, "H5": 0.07}, "work_function_eV": {"clean": 5.0, "with_it": 4.94}, "d_band_centre_of_the_bonded_atoms_when_clean_eV": -0.72, "moment_of_the_cell_μB": 0.64, "largest_move_of_a_slab_atom_Å": 0.21, "wavenumbers_cm-1": "427i 100 205 228 309 378 448 471 614 923 1012 1355 1597 2860 3001", "structure_Å": "C1 0.00 0.00 1.26; N2 0.62 0.73 2.05; C3 1.15 2.37 1.54; H4 0.33 2.90 2.07; H5 2.04 2.48 2.17; Al(s) 1.77 -1.23 -0.05; Al(s) -1.66 1.21 -0.07; Co(s) -0.68 -1.03 -0.08; Co(s) 0.96 1.20 -0.09; Al(s) -0.01 3.51 -0.06; Co(s) 2.45 3.35 -0.10"}}, "doubts": ["Some of these results are doubtful; see the notes after them."], "notes_on_the_results": {"doubts": ["The top has a moment, but r²SCAN+rVV10 would make the whole slab a magnet. So that method ran without spin, and its energy includes rev-vdW-DF2's change with spin, of -0.00 eV.", "The top had the program's warning on its electronic state: unconfirmed state."]}, "run_times": ["a search for a fragment's poses with the learned potential PET-MAD (69 atoms): 333 s on 16 vCPUs (Intel Xeon).", "a search for a step's saddles with the learned potential PET-MAD, 2 runs (69 atoms): 750 to 1,108 s each on 16 vCPUs (AMD EPYC).", "rev-vdW-DF2 search for a saddle and its ends in our DFT code, with the learned potential PET-MAD choosing the steps, 3 runs (69 atoms): 467 to 595 s each on 16 vCPUs (AMD EPYC).", "rev-vdW-DF2 relaxation of a slab in our DFT code (64 atoms): 17 s on 16 vCPUs (AMD EPYC).", "rev-vdW-DF2 single point on a slab in our DFT code, with a search for lower electronic states, 4 runs (64 to 69 atoms): 11 to 380 s each on 16 vCPUs (AMD EPYC).", "r²SCAN+rVV10 single point on a slab in our DFT code, with a search for lower electronic states, 2 runs (64 to 69 atoms): 62 to 121 s each on 16 vCPUs (AMD EPYC).", "optB88-vdW single point on a slab in our DFT code, with a search for lower electronic states, 2 runs (64 to 69 atoms): 23 to 847 s each on 16 vCPUs (AMD EPYC).", "RPBE single point on a slab in our DFT code, with a search for lower electronic states, 2 runs (64 to 69 atoms): 15 to 700 s each on 16 vCPUs (AMD EPYC).", "searches for saddles and their ends with a learned potential, and not DFT (69 atoms): 20 s on one shared H100.", "rev-vdW-DF2 force constants of an adsorbate by finite differences in our DFT code (69 atoms): 335 s on 16 vCPUs (AMD EPYC)."]}